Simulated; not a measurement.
{"formula": "Rh3InSnS2", "space_group": "R-3m", "property": "spin–orbit splittings at the band edges", "method": {"name": "r²SCAN with spin–orbit coupling", "program": "dft", "known_error": "In our tests on 11 semiconductors with no atom heavier than tellurium, r²SCAN's split-off energies were typically 5% under the measured ones (in Carrier and Wei, arXiv:cond-mat/0403409), while its gaps are usually too narrow, and its spin splittings have had only one test against measurement (Sakano et al., arXiv:1205.3005)."}, "notes": ["The bands, and so the gap, were made self-consistent with spin–orbit coupling, with no atom moved.", "The crystal has an inversion, which with time reversal keeps every level twofold, so no band's spins are split.", "Coordinates of k are in the reciprocal axes of the conventional cell.", "The remaining notes are on the crystal's structure and ground state.", "The ground state's two gaps alone don't show whether spin–orbit coupling has inverted the bands.", "With spin–orbit coupling a gap in r²SCAN is usually too narrow, unless the bands are inverted, so it needn't be nearer the real one than the gap without."], "caution": "Some of these results are doubtful; see the notes after them.", "values": {"r²SCAN_gap_without_the_coupling_eV": 0.29, "r²SCAN_gap_with_the_coupling_eV": 0.18, "valence_top_at": "zone-boundary point k = (0, 0, 1.5)", "conduction_bottom_at": "near k = (0.35, 0.35, 0)", "valence_spin_splitting_meV": 0, "valence_spin_splitting_coefficient_α_eV_Å": 0, "conduction_spin_splitting_meV": 0, "conduction_spin_splitting_coefficient_α_eV_Å": 0}, "structure": {"cell": {"a": 5.614, "c": 13.685}, "sites": [["Rh", "9d", 0.5, 0, 0.5], ["In", "3a", 0, 0, 0], ["Sn", "3b", 0, 0, 0.5], ["S", "6c", 0, 0, 0.2856]], "relaxed_in": "r²SCAN", "starting_structure": "a calculated one from the Open Quantum Materials Database"}, "ground_state": {"method": "r²SCAN", "program": "dft", "energy_above_hull_meV_per_atom": 0, "magnetic_order": "none"}, "notes_on_the_results": {"notes": ["In so narrow a gap the coupling may have inverted the bands, which this calculation doesn't check.", "Without the coupling, neither edge is a threefold level that lies clear of the other bands, so no split-off energy is given.", "The remaining notes are on the crystal's structure and ground state.", "In r²SCAN, a gap as narrow as this crystal's is often half the real one, or less."]}, "run_times": {"this_property": ["r²SCAN+SOC single point with band energies (7 atoms, 5×5×5 k-mesh, with a search for the band edges over many further k-points): 7 s on 16 vCPUs (AMD EPYC)."]}}